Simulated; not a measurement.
{"step": "Al(EtCp)(CH3)* → Al(CH3)* + (EtCp)*", "abbreviations": {"EtCp": "ethylcyclopentadienyl, C7H9"}, "face": "IrAl(110)", "about": "Part of a network of reactions for the thermal atomic layer deposition of IrAl on itself. The slab was cut from the crystal at rev-vdW-DF2's lattice (a = 3.006 Å), and is 6.5 Å thick, with its lowest 50% of atoms held and Al and Ir outermost. In rev-vdW-DF2 it had the lowest surface energy, by only 1 to 3%, of 8 endings of 5 low-index faces that aren't polar, each in its smallest cell, at chemical potentials midway between those of the film's equilibria with its two neighbouring solids. In rev-vdW-DF2's tests of this slab with Cl, CO and an adatom, a finer k-mesh than the energies' moved an energy of adsorption by up to 0.04 eV (2.2%), a wider cell (where the site was the same) by 0.02 eV (1.0%), and more held layers by 0.08 eV (4.1%), where the percentages are of those energies' mean size.", "method": "Plane-wave PAW DFT in our DFT code. rev-vdW-DF2 made the structures and vibrations, from starts that learned potentials proposed, and r²SCAN+rVV10, optB88-vdW and RPBE are single points on those structures. optB88-vdW is close kin to rev-vdW-DF2, so their agreement shows little, and RPBE has no dispersion, so it binds large fragments too weakly. A star marks what is adsorbed. Each fragment is alone in its cell on a clean face, where a film that grows is crowded and rough. Energies are electronic, with no zero-point energy unless they say so. The slab is Al32Ir32, with its lowest 32 atoms held, in a cell of 1.02 nm² by 25 Å, with a dipole correction. Its k-mesh is 2×2 shifted for structures and 3×3 for energies, which are extrapolated from a Gaussian smearing of 0.2 eV. Each energy had a search for lower electronic states. rev-vdW-DF2's also tested for a magnet, and the other methods have spin only where it found one. Wavenumbers are with the slab held still, so by the reduced mass the stretch of a bond to one of its atoms is too low, by up to about half where that atom is much the lighter. Reactants and products are each at their lowest found, and apart, from runs that aren't among those timed here. Atoms count as bonded within 1.22 times the sum of their covalent radii plus 0.1 Å, and hollows of different stacking aren't told apart.", "search": "The learned potential PET-MAD began 32 scans, and refined the lowest, which it also tried at 24 other places. Another learned potential climbed from 32 copies of the lowest tops. DFT tried 2 of the lowest paths, and a lower one may exist. Moves between sites and conformers are taken to be faster than the step. One calculator jumped between all these structures, which is the likely cause of any warning on its trajectory's energy.", "known_errors": ["Against 15 barriers of small molecules on Ru, Rh, Ir and NiAl, derived from measurements (three are those of functionals that match molecular beams, one of them RPBE), the mean absolute error was 0.41 eV (46% of the mean size) in rev-vdW-DF2, 0.50 (55%) in r²SCAN+rVV10, 0.35 (39%) in optB88-vdW and 0.16 (18%) in RPBE. On average rev-vdW-DF2 put the 7 from the gas 0.56 eV (77%) too low, the 5 splittings on the surface 0.29 eV (31%) too low and the 3 recombinations 0.28 eV (22%) too high. In rev-vdW-DF2, 29 differences between them of over 0.2 eV (0.87 on average) were 58% off, and 86% had the right sign. So rev-vdW-DF2 missed our pass mark (0.2 eV and 25%, with differences under 50% off and 85% right in sign). RPBE met it. Trends between faces are barely tested. No measured case had a halogen, a precursor or a large ligand, or was on Mo or a silicide.", "In all 26 whole reactions that were checked against tabulated enthalpies (of metal halides, carbonyls and RuO₄), all four methods put the way from the gaseous precursor to the film too far uphill, by a mean 1.6 to 1.9 eV a molecule (47% to 57% of the mean size). Their spread doesn't show this error, and how it's shared among the steps is unknown.", "A random 162 steps were searched again on PET-MAD alone, about three times as hard and from another seed. In rev-vdW-DF2 its top was over 0.1 eV lower (about 14% of a typical barrier) in 24, and that much higher in 11. Only 10 of the lower ones were converged saddles that lead to the products, and those were at most 0.5 eV lower.", "As a test of the program alone, VASP made r²SCAN+rVV10 single points on the same structures for 1099 steps of smaller fragments without spin. Its barriers differed from our DFT code's by a mean 0.004 eV (0.6% of their mean size), and by at most 0.03."], "outcome": "The top is a saddle that was converged on DFT's forces, with a negative curvature along its mode. DFT relaxations from its two sides gave the structures before and after it. Those could stop at 0.05 eV/Å, so either may be a shelf and no true minimum.", "top_above_the_reactants_eV": {"rev-vdW-DF2": 0.31, "r²SCAN+rVV10": 0.4, "optB88-vdW": 0.24, "RPBE": 0.3, "range": "0.16 eV, 51% of their mean size (0.16 eV without RPBE)"}, "reaction_energy_eV": {"rev-vdW-DF2": 0.03, "r²SCAN+rVV10": 0.15, "optB88-vdW": -0.04, "RPBE": -0.14, "range": "0.29 eV, of values near zero (0.19 eV without RPBE)", "signs": "differ"}, "rates": {"about": "By transition-state theory, at kT/h over the highest in free energy of the top and the two sides, with no tunnelling, diffusion or count of equivalent paths. Where two fragments meet, a constant is per site, and is to be multiplied by both coverages. The adsorbate's atoms vibrate harmonically on a rigid slab, with imaginary modes and those under 50 cm⁻¹ raised to that, which understates the entropy of what is loosely bound.", "°C": [200, 300, 400], "forward": {"rev-vdW-DF2_zero_point_change_to_the_top_eV": -0.03, "rev-vdW-DF2_prefactor_over_the_top_at_300_°C_per_s": "6.7e+12", "log10_rate_constant_per_s": {"rev-vdW-DF2": [9.8, 10.3, 10.7], "r²SCAN+rVV10": [8.8, 9.6, 10.1], "optB88-vdW": [10.5, 10.9, 11.2], "RPBE": [9.8, 10.4, 10.8], "range": [1.7, 1.3, 1.1], "range_without_RPBE": [1.7, 1.3, 1.1]}}, "backward": {"rev-vdW-DF2_zero_point_change_to_the_top_eV": -0.01, "rev-vdW-DF2_prefactor_over_the_top_at_300_°C_per_s": "3.0e+11", "log10_rate_constant_per_s": {"rev-vdW-DF2": [8.6, 9.1, 9.4], "r²SCAN+rVV10": [8.9, 9.3, 9.7], "optB88-vdW": [8.5, 9.0, 9.4], "RPBE": [6.9, 7.7, 8.2], "range": [2.0, 1.6, 1.5], "range_without_RPBE": [0.4, 0.3, 0.3]}}}, "in_rev-vdW-DF2": {"apart": {"Al(EtCp)(CH3)*": "Al to 2 Al and 2 Ir; C to 1 Ir (×4); C to 1 Al", "Al(CH3)*": "Al to 2 Al and 2 Ir", "(EtCp)*": "C to 1 Ir (×3)"}, "along_the_path": {"before": {"eV_against_the_top_on_the_structures_mesh": -0.24, "parting_Al1–C14_Å": 2.25, "bonded": "Al to 2 Al and 2 Ir; C to 1 Ir (×4); C to 1 Al"}, "top": {"eV_against_the_top_on_the_structures_mesh": 0.0, "parting_Al1–C14_Å": 2.48, "bonded": "Al to 2 Al and 2 Ir; C to 1 Ir (×3)"}, "after": {"eV_against_the_top_on_the_structures_mesh": -0.07, "parting_Al1–C14_Å": 3.03, "bonded": "Al to 2 Al and 2 Ir; C to 1 Ir (×3)"}}, "at_the_top": {"bonds_to_the_slab_Å": {"Al1–Ir(s)": [2.48, 2.52], "Al1–Al(s)": [2.72, 2.98], "C16–Ir(s)": [2.28], "C18–Ir(s)": [2.23], "C20–Ir(s)": [2.27]}, "own_bonds_Å": {"Al1–C2": 1.97, "C6–C10": 1.53, "C10–C13": 1.5, "Al1–C14": 2.48, "C13–C14": 1.42, "C14–C16": 1.49, "C16–C18": 1.45, "C13–C20": 1.44, "C18–C20": 1.5}, "bader_charge_e": 0.67, "bader_charges_e": {"Al1": 2.0, "C2": -0.71, "C6": 0.02, "C10": 0.04, "C13": -0.03, "C14": -0.4, "C16": -0.12, "C18": -0.16, "C20": -0.12}, "work_function_eV": {"clean": 5.22, "with_it": 4.17}, "d_band_centre_of_the_bonded_atoms_when_clean_eV": -1.69, "largest_move_of_a_slab_atom_Å": 0.17, "wavenumbers_cm-1": "127i 77 80 100 107 127 133 145 162 179 194 228 258 264 345 363 443 570 576 587 624 627 638 719 744 768 827 851 897 915 945 958 972 1031 1042 1051 1123 1171 1182 1231 1257 1277 1308 1342 1365 1393 1396 1403 1420 1442 1446 2822 2910 2917 2921 2983 2995 2998 3013 3019 3029 3063 3078", "structure_Å": "Al1 0.00 0.00 1.81; C2 -0.69 0.42 3.60; H3 -0.93 -0.49 4.18; H4 -1.62 1.00 3.50; H5 0.02 1.03 4.19; C6 0.89 -4.80 3.47; H7 1.73 -4.96 4.16; H8 1.07 -5.39 2.56; H9 -0.02 -5.20 3.95; C10 0.71 -3.32 3.15; H11 0.47 -2.75 4.07; H12 -0.19 -3.17 2.51; C13 1.89 -2.64 2.52; C14 2.05 -1.23 2.48; H15 1.62 -0.62 3.28; C16 3.46 -0.95 2.08; H17 3.98 -0.08 2.48; C18 4.13 -2.22 1.91; H19 5.13 -2.41 2.32; C20 3.08 -3.29 2.02; H21 3.35 -4.26 2.44; Al(s) 1.56 -1.19 -0.08; Al(s) -1.93 1.29 -0.07; Ir(s) 0.71 1.29 -0.19; Ir(s) -1.03 -1.18 -0.17; Ir(s) 4.14 -1.23 -0.08; Ir(s) 2.46 -3.63 -0.13"}}, "doubts": ["Some of these results are doubtful; see the notes after them."], "notes_on_the_results": {"doubts": ["Al(EtCp)(CH3)* has a ring that lies on the slab, and holds its Al by only one carbon, so it's well on the way to splitting."]}, "run_times": ["a search for a fragment's poses with the learned potential PET-MAD (85 atoms): 688 s on 16 vCPUs (AMD EPYC).", "a search for a step's saddles with the learned potential PET-MAD (85 atoms): 650 s on 16 vCPUs (AMD EPYC).", "rev-vdW-DF2 search for a saddle and its ends in our DFT code, with the learned potential PET-MAD choosing the steps, 2 runs (85 atoms): 201 to 1,021 s each on 16 vCPUs (AMD EPYC).", "rev-vdW-DF2 relaxation of a slab in our DFT code (64 atoms): 18 s on 16 vCPUs (AMD EPYC).", "rev-vdW-DF2 single point on a slab in our DFT code, with a search for lower electronic states, 3 runs (64 to 85 atoms): 13 to 214 s each on 16 vCPUs (AMD EPYC).", "r²SCAN+rVV10 single point on a slab in our DFT code, with a search for lower electronic states, 2 runs (64 to 85 atoms): 79 to 103 s each on 16 vCPUs (AMD EPYC).", "optB88-vdW single point on a slab in our DFT code, with a search for lower electronic states, 2 runs (64 to 85 atoms): 30 to 35 s each on 16 vCPUs (AMD EPYC).", "RPBE single point on a slab in our DFT code, with a search for lower electronic states, 2 runs (64 to 85 atoms): 19 to 24 s each on 16 vCPUs (AMD EPYC).", "searches for saddles and their ends with a learned potential, and not DFT (85 atoms): 9 s on one shared H100.", "rev-vdW-DF2 force constants of an adsorbate by finite differences in our DFT code, 4 runs (85 atoms): 305 to 479 s each on 16 vCPUs (AMD EPYC)."]}